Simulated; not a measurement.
{"formula": "BaSm2NiO5", "space_group": "Immm", "property": "orbital make-up of the electronic states", "method": {"name": "r²SCAN+U (U = 2.4 eV on Ni), with Löwdin's projections of the states", "program": "our DFT code", "known_error": "In our tests on eleven compounds of Cr to Ni, VASP's U, which acts on other orbitals than our DFT code's, gave the d states 1 to 9 points more of the valence edge, in one made the lowest empty state another band's, and moved the d states' centre up by up to 0.4 eV and the anion's p down by up to 0.6 in the five where those were compared, while another choice of orbitals often changes a share by 10 to 60% of itself."}, "notes": ["Our DFT code projects the states on free atoms' orbitals, made orthogonal by Löwdin's method, and our own script averages over energy, so counts and shares are approximate.", "A shell's centre is the mean energy of the middle 80% of its filled states, over all its element's atoms, and its marks are the means around their 10% and 90% points. Its count includes its share of the bonds, so a formally empty shell has one too.", "What a shell has below the lowest energy that is counted, as in the 2s bands of N, O and F, is left out, so its count can be short.", "Energies are from the valence-band top, and states are counted down to −12 eV, or −17 for Ba 5p. A shell may have gaps between its marks, so its centre is a mean and needn't be a level. Weight in a distant band can pull a mark far out, and the centre too.", "The U lowers the filled states of the shell that it acts on and raises the empty ones, so these figures depend on its size.", "The shares of the highest filled and the lowest empty state are means over any states that are degenerate with them. Those within 0.3 eV can differ, since a flatter band nearby can outweigh that state.", "The rest of the states lies in shells that aren't named, such as most elements' outer s, or in no orbital, as between the atoms. Most metals' empty p shells aren't projected on, so their neighbours' counts and shares take in part of that weight.", "The empty d shell of Ba is projected on for the shares, and not for the counts.", "The d shells of Ba and Sm are wide enough to take in part of the neighbours' states, so their weight in the filled states can be too high.", "These states are calculated without spin–orbit coupling, which would split Ba 5p.", "The remaining notes are on the crystal's structure and ground state.", "Sm is calculated as trivalent, with its 4f electrons held in the core, so their moment and levels are left out. Its PAW file is pslibrary's, regenerated with an added f projector that was set by agreement with VASP.", "Sm's empty 4f level may really lie below the conduction band, and narrow the gap.", "In our tests on oxides of divalent Mn or Ni, the gap in r²SCAN with a U was mostly too narrow, by up to 1.8 eV.", "r²SCAN+U can choose the wrong magnetic order, or give one to a crystal that really has none."], "values": {"filled_shells": {"Ba 5p": {"electrons_per_atom": 5.9, "centre_eV": -11.85, "lower_mark_eV": -12.1, "upper_mark_eV": -11.3}, "Sm 5d": {"electrons_per_atom": 1.3, "centre_eV": -2.89, "lower_mark_eV": -4.5, "upper_mark_eV": -1.5}, "Ni 3d": {"electrons_per_atom": 8.2, "centre_eV": -2.86, "lower_mark_eV": -5.0, "upper_mark_eV": -0.6}, "O 2p": {"electrons_per_atom": 5.1, "centre_eV": -2.26, "lower_mark_eV": -4.2, "upper_mark_eV": -0.8}}, "shares_within_0.3_eV_of_the_valence_band_top_percent": {"O 2p": 61, "Ni 3d": 33, "Sm 5d": 2, "Ba 5d": 1, "the rest": 4}, "shares_within_0.3_eV_of_the_conduction_band_bottom_percent": {"Ba 5d": 50, "Sm 5d": 37, "O 2p": 9, "Ni 3d": 1, "the rest": 4}, "shares_of_the_highest_filled_state_percent": {"O 2p": 66, "Ni 3d": 27, "Sm 5d": 2, "Ba 5d": 1, "the rest": 4}, "shares_of_the_lowest_empty_state_percent": {"Ba 5d": 57, "Sm 5d": 32, "O 2p": 6, "the rest": 4}}, "structure": {"cell": {"a": 3.809, "b": 5.869, "c": 11.584}, "sites": [["Ba", "2a", 0, 0, 0], ["Sm", "4j", 0.5, 0, 0.2974], ["Ni", "2c", 0.5, 0.5, 0], ["O", "2d", 0.5, 0, 0.5], ["O", "8l", 0, 0.2409, 0.3538]], "relaxed_in": "r²SCAN+U (U = 2.4 eV on Ni)", "starting_structure": "a measured one from the Crystallography Open Database"}, "ground_state": {"method": "r²SCAN+U", "program": "our DFT code", "energy_above_hull_meV_per_atom": 0, "magnetic_order_without_4f_moments": "antiferromagnetic"}, "notes_on_the_results": {"notes": ["The highest energy at which Ba 5p holds most of the states is −11.40 eV, and the next band begins 5.25 eV above that."]}, "run_times": {"this_property": ["Our DFT code, r²SCAN+U single point with density of states, 2 runs (18 atoms, 100 k-points, 900-point k-mesh for the density of states, spin-polarised): 48 to 54 s each on 16 vCPUs (AMD EPYC).", "Of these, the runs added for the analysis of the shells (methods run: r²SCAN+U) used 14 vCPU-minutes.", "Of these, the runs added for the analysis of the band edges (methods run: r²SCAN+U) used 13 vCPU-minutes.", "A calculation may also rest on runs that weren't added for it."]}}